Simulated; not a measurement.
{"what": "The least recoil energy that knocks F off a surface, as in sputtering and in the ion step of plasma atomic layer etching", "surface": "bare Ge(100), with buckled dimers (p(2×2)), then modified (added HF: 6 in the cell, or 4.7 per nm²)", "kick": "It's given to the F atom, along the outward normal.", "series": "Other records change the material, its ending, the modifier, its coverage, the kicked atoms or the angle.", "method": "Born–Oppenheimer molecular dynamics in plane-wave PAW DFT, with r²SCAN in VASP, a cutoff of 400 eV and no dipole correction. It has a shifted 2×2 mesh, Gaussian smearing of 0.08 eV, whose free energy it follows, and the PAW files F, Ge and H.", "search": "The kicked atoms are given one common velocity, and the rest start still, at 0 K. Velocity Verlet moves them on VASP's forces, with no thermostat and a time step that keeps each move under about 0.1 Å. As bonds stretch, the electrons are solved again from spin-polarised starts, and a lower state is taken. A trial near the threshold then goes back to about where that state became the lower. The energy that it still gains is added to the outward motion of the kicked atoms and their ligands. A trial ends once the leading atom has turned back, or has come clear, with whatever it carries, by 2.5 Å more than the covalent radii's sum and at least 4 Å, or by 0.8 Å less once it's over the whole slab and pulled by under 0.2 eV/Å. One that does neither in 1.6 ps or 700 steps, or that nears the slab's next image, counts as not leaving. One that is clear counts as leaving if it has energy to spare. That is its kinetic energy along the normal, less the binding that remains and the numerical drift of the total energy, of which a hot molecule, or one with atoms that weren't kicked, is charged only its rise's share. The binding comes from the slab and the fragment calculated apart, each neutral and as it stands. Kicks are tried until one that takes it off and one that doesn't lie within 6%. That assumes that a stronger kick never does less, which can fail where the atom runs into others or can take them with it. Where that seemed likely, a weaker kick was tried too.", "limits": "This is one site and one direction, and counts only the first flight. What leaves is taken to be neutral, and the electrons stay in their lowest state that was found. Their total spin is free to change, which a real flight may be too quick for, and would then cost more. There are no vibrations, which would spread the threshold, and no spin–orbit coupling, which would lower it for a heavy open-shell atom. It isn't the ion energy at which sputtering begins, since an ion passes on only part of its energy, and that has to be turned outwards.", "check_against_measurements": "Three thresholds in r²SCAN were checked against electron-beam damage. A threshold's largest part is the energy to free an atom, which was checked by 24 elements' cohesive energies, without zero-point or spin–orbit terms. In r²SCAN those are a mean of 0.36 eV (6%) off, and the differences between elements 0.51 eV (25%), of which 94% have the right sign. The three thresholds meet the marks that were set beforehand, but those differences miss theirs, of 20%, so a comparison between elemental solids is rough. Its bonds to other elements weren't checked.", "slab": "F₆Ge₅₆H₂₂, over 128 Å². The slab was cut from the bulk crystal, with 7 atomic layers and an H-capped back. The lowest 2 layers and their H are held. Of the surface before its modification: The p(2×2) buckling stands in for the real face's closely related c(4×2). The modified layer is the lowest, in r²SCAN+rVV10 in our DFT code, of those that learned potentials proposed after 10,852 trial structures. A plasma leaves a layer that is less ordered, and often thicker. Its lattice is r²SCAN+rVV10's, from our DFT code. Its free atoms were relaxed in r²SCAN in VASP, to a largest force of 0.03 eV/Å.", "threshold_in_r²SCAN": {"eV": 5.4, "between_eV": [5.264, 5.554], "found": "where the spare energy vanishes, by interpolation", "the_F_leaves_just_above_it_as": "F", "ratio_to_the_frozen_removal_energy": 1.04}, "the_kicked_atoms": {"about": "In r²SCAN, before the kick. Bonds are judged by distance, up to 1.25 times the covalent radii's sum, but none is counted between a compound's cations, and only one for an H on a non-metal. Bader's charges scatter by about 0.1 e between like atoms, and divide a bond between the host's own atoms unreliably.", "kicked_mass_Da": 19.0, "depth_of_the_F_under_the_highest_atom_Å": 0.0, "bonds_to_the_rest_Å": {"F–Ge": [1.76]}, "Bader_charges_e": {"the_kicked_F": -0.67, "mean_of_the_atoms_that_hold_it": {"Ge": 1.25}}, "the_slab's_gap_on_these_k_points_eV": 1.62}, "frozen_removal_energy": {"about": "The energy to take the kicked atoms far away with every atom frozen, theirs and the slab's, as single points on the r²SCAN structure. The slab and the free atoms are each neutral, and each the lowest that a few starting spins led to. The other methods start from r²SCAN's electronic states, and only rVV10 has long-range dispersion. Nothing relaxes, so it's more than a desorption energy.", "eV": {"r²SCAN": 5.18, "r²SCAN+rVV10": 5.23, "PBEsol": 5.47, "RPBE": 4.89, "HSE06": 5.01}, "the_methods": "agree that it costs energy", "spread_eV": 0.58, "spread_%_of_r²SCAN's": 11.2, "moments_in_r²SCAN_μB": {"free F": 1, "the slab that is left": 1.0}}, "trials_in_r²SCAN": [{"kick_eV": 5.264, "outcome": "F comes clear, but would fall back", "after_fs": 74, "steps_calculated": 52, "highest_rise_Å": 2.84, "kinetic_energy_along_the_normal_eV": 0.58, "binding_that_remains_eV": 0.7, "spare_eV": -0.16, "gained_by_changes_of_spin_state_eV": 0.03, "drift_of_the_total_energy_%_of_the_kick": 0.8}, {"kick_eV": 5.554, "outcome": "F leaves", "after_fs": 66, "steps_calculated": 49, "highest_rise_Å": 2.87, "kinetic_energy_along_the_normal_eV": 0.9, "binding_that_remains_eV": 0.69, "spare_eV": 0.17, "gained_by_changes_of_spin_state_eV": 0.02, "drift_of_the_total_energy_%_of_the_kick": 0.8}, {"kick_eV": 7.558, "outcome": "F leaves", "after_fs": 42, "steps_calculated": 33, "highest_rise_Å": 2.72, "kinetic_energy_along_the_normal_eV": 3.01, "binding_that_remains_eV": 0.72, "spare_eV": 2.24, "gained_by_changes_of_spin_state_eV": 0.01, "drift_of_the_total_energy_%_of_the_kick": 0.5}], "the_slowest_flight_that_left": {"about": "In r²SCAN, after the kick of 5.554 eV. The rise, the kinetic energy and the pull are along the normal, for the centre of mass of the kicked atoms with any ligands that hung on them, less any that have broken away. Their moment is that within the PAW spheres, which hold only part of it.", "columns": ["fs", "rise_Å", "kinetic_energy_eV", "the_cell's_potential_energy_eV", "pull_back_eV_per_Å", "moment_μB"], "rows": [[7.55, 0.53, 4.09, 1.48, 3.37, 0.0], [16.39, 1.04, 2.61, 2.89, 2.39, 0.0], [26.89, 1.53, 1.71, 3.73, 1.29, 0.34], [40.39, 2.04, 1.23, 4.21, 0.68, 0.45], [55.39, 2.54, 0.99, 4.46, 0.34, 0.5]], "hardest_pull_eV_per_Å": 3.45, "at_a_rise_of_Å": 0.45, "as_F_comes_clear": {"angle_from_the_normal_deg": 4, "kinetic_energy_of_its_sideways_motion_eV": 0.0, "kinetic_energy_of_the_slab_eV": 0.15, "largest_move_of_an_atom_of_the_slab_Å": 0.32}}, "least_energy_of_a_particle_that_could_give_the_kick": {"about": "By the kinematics of one elastic head-on collision, from the r²SCAN threshold. They hold only for one direct hit from behind the atom, as by an electron that has crossed a thin foil, and aren't thresholds for a plasma's ions.", "an_ion_eV": {"He": 9.4, "Ne": 5.41, "Ar": 6.19, "Kr": 8.97, "Xe": 12.2}, "an_electron_keV": 44.8}, "tests_of_the_method": {"The frozen removal energy in r²SCAN on a Γ-centred 3×3 mesh": {"eV": 5.18, "difference_eV": 0.0, "difference_%": 0.0}}, "structure": {"about": "In Å, with atoms counted from 0.", "cell": [[11.313, 0.0, 0.0], [0.0, 11.313, 0.0], [0.0, 0.0, 24.9]], "symbols": ["Ge", "Ge", "Ge", "Ge", "Ge", "Ge", "Ge", "Ge", "Ge", "Ge", "Ge", "Ge", "Ge", "Ge", "Ge", "Ge", "H", "H", "H", "H", "H", "H", "H", "H", "H", "H", "H", "H", "H", "H", "H", "H", "Ge", "Ge", "Ge", "Ge", "Ge", "Ge", "Ge", "Ge", "Ge", "Ge", "Ge", "Ge", "Ge", "Ge", "Ge", "Ge", "Ge", "Ge", "Ge", "Ge", "F", "H", "H", "F", "F", "H", "Ge", "Ge", "Ge", "Ge", "Ge", "Ge", "Ge", "Ge", "Ge", "Ge", "Ge", "Ge", "Ge", "Ge", "Ge", "Ge", "Ge", "Ge", "Ge", "Ge", "F", "H", "H", "F", "F", "H"], "positions": [[8.485, 5.657, 2.938], [0.0, 8.485, 2.938], [8.485, 0.0, 2.938], [0.0, 2.828, 2.938], [2.828, 5.657, 2.938], [5.657, 8.485, 2.938], [2.828, 0.0, 2.938], [5.657, 2.828, 2.938], [9.899, 4.243, 4.352], [1.414, 7.071, 4.352], [9.899, 9.899, 4.352], [1.414, 1.414, 4.352], [4.243, 4.243, 4.352], [7.071, 7.071, 4.352], [4.243, 9.899, 4.352], [7.071, 1.414, 4.352], [7.63, 4.815, 2.007], [9.34, 6.498, 2.007], [0.842, 9.34, 2.007], [10.472, 7.63, 2.007], [7.648, 10.459, 2.0], [9.322, 0.855, 2.0], [10.459, 1.992, 2.0], [0.855, 3.665, 2.0], [1.992, 4.802, 2.0], [3.665, 6.511, 2.0], [4.802, 7.648, 2.0], [6.511, 9.322, 2.0], [1.974, 10.472, 2.007], [3.683, 0.842, 2.007], [4.815, 1.974, 2.007], [6.498, 3.683, 2.007], [0.025, 5.632, 5.772], [2.834, 8.479, 5.751], [11.315, -0.001, 5.753], [2.802, 2.855, 5.768], [1.416, 4.241, 7.283], [4.245, 7.069, 7.171], [1.418, 9.894, 7.148], [4.24, 1.416, 7.101], [2.875, 5.703, 8.672], [5.611, 8.439, 8.672], [2.853, 0.021, 8.514], [5.635, 2.803, 8.515], [4.356, 4.253, 10.012], [7.061, 6.957, 10.01], [4.154, 9.914, 10.012], [7.057, 1.502, 10.011], [6.202, 5.112, 11.351], [8.525, 8.443, 11.257], [5.678, -0.02, 11.307], [7.962, 3.351, 11.327], [8.316, 8.627, 12.991], [8.36, 2.952, 12.762], [5.787, -0.13, 12.828], [7.081, 9.891, 11.089], [9.885, 7.098, 11.641], [5.791, 5.523, 12.776], [-5.632, -0.024, 5.772], [-2.823, 2.823, 5.751], [5.658, -5.658, 5.753], [-2.855, -2.802, 5.768], [-4.241, -1.416, 7.283], [-1.411, 1.412, 7.171], [-4.239, 4.238, 7.148], [-1.417, -4.241, 7.1], [-2.781, 0.046, 8.672], [-0.046, 2.782, 8.672], [-2.803, -5.636, 8.514], [-0.022, -2.854, 8.515], [-1.301, -1.404, 10.012], [1.405, 1.3, 10.01], [-1.502, 4.257, 10.012], [1.4, -4.154, 10.011], [0.545, -0.545, 11.351], [2.868, 2.787, 11.257], [0.021, -5.676, 11.307], [2.305, -2.306, 11.327], [2.659, 2.971, 12.991], [2.703, -2.704, 12.762], [0.13, -5.787, 12.828], [1.424, 4.234, 11.089], [4.228, 1.441, 11.641], [0.134, -0.134, 12.776]], "held_atoms": [0, 1, 2, 3, 4, 5, 6, 7, 8, 9, 10, 11, 12, 13, 14, 15, 16, 17, 18, 19, 20, 21, 22, 23, 24, 25, 26, 27, 28, 29, 30, 31], "kicked_atoms": [52], "direction_of_the_kick": [0, 0, 1], "moves_of_over_0.2_Å_by_the_end_of_the_trial_at_5.554_eV": {"Ge 49": [-0.01, 0.01, 0.31], "F 52": [0.07, -0.09, 2.87]}}, "run_times": ["r²SCAN relaxation in VASP (84 atoms): 684 s on 32 vCPUs (AMD EPYC).", "single point in VASP (r²SCAN), 7 runs (83 to 84 atoms): 46 to 598 s each on 32 vCPUs (AMD EPYC).", "single points of a free atom or molecule in VASP, in several spin states (r²SCAN) (1 atoms): 45 s on 16 vCPUs (AMD EPYC).", "a leg of a r²SCAN trajectory in VASP, 5 runs (84 atoms): 958 to 4,652 s each on 32 vCPUs (AMD EPYC, Intel Xeon).", "single points in VASP (r²SCAN, r²SCAN+rVV10, PBEsol, RPBE), 2 runs (83 to 84 atoms): 218 to 418 s each on 32 vCPUs (AMD EPYC, Intel Xeon).", "single points of a free atom or molecule in VASP, in several spin states (r²SCAN, r²SCAN+rVV10, PBEsol, RPBE) (1 atoms): 59 s on 16 vCPUs (AMD EPYC).", "r²SCAN single point in VASP, with Bader's charges by critic2 (84 atoms): 130 s on 32 vCPUs (AMD EPYC).", "single points in VASP (r²SCAN, HSE06), 2 runs (83 to 84 atoms): 939 to 1,949 s each on 32 vCPUs (AMD EPYC).", "single points of a free atom or molecule in VASP, in several spin states (r²SCAN, HSE06) (1 atoms): 47 s on 16 vCPUs (AMD EPYC)."]}